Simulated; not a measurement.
{"formula": "C11H10N2O", "space_group": "Cc", "property": "band gap", "method": {"name": "HSE06, without phonons or spin–orbit coupling, but for the values that name the coupling", "program": "dft", "known_error": "In our tests on crystals of molecules or rare-gas atoms, HSE06's gap was 2 to 4.6 eV narrower than our G₀W₀'s and 3.8 narrower than one measured band gap, though 0.3 above one edge of absorption."}, "notes": ["Coordinates of k are in the reciprocal axes of the conventional cell."], "structure": {"cell": {"a": 17.112, "b": 6.911, "c": 7.195, "beta": 102.97}, "sites": [["C", "4a", 0, 0.0307, 0], ["C", "4a", 0.0325, 0.3699, 0.4836], ["C", "4a", 0.0721, 0.0357, 0.4668], ["C", "4a", 0.0884, 0.2329, 0.4591], ["C", "4a", 0.1425, 0.0758, 0.9399], ["C", "4a", 0.169, 0.2599, 0.4158], ["C", "4a", 0.2392, 0.336, 0.5709], ["C", "4a", 0.3089, 0.215, 0.5412], ["C", "4a", 0.3176, 0.1794, 0.344], ["C", "4a", 0.4437, 0.3941, 0.025], ["C", "4a", 0.4602, 0.1965, 0.0181], ["H", "4a", 0.0459, 0.5228, 0.477], ["H", "4a", 0.1637, 0.3417, 0.2832], ["H", "4a", 0.2287, 0.3093, 0.7132], ["H", "4a", 0.2473, 0.4906, 0.5522], ["H", "4a", 0.28, 0.2561, 0.2258], ["H", "4a", 0.36, 0.1968, 0.6602], ["H", "4a", 0.3748, 0.1326, 0.3196], ["H", "4a", 0.3866, 0.44, 0.0513], ["H", "4a", 0.4148, 0.0949, 0.0393], ["H", "4a", 0.4883, 0.3156, 0.5063], ["O", "4a", 0.1546, 0.2503, 0.9572], ["N", "4a", 0.1933, 0.0591, 0.3886], ["N", "4a", 0.2777, 0.0319, 0.4393]], "relaxed_in": "r²SCAN+rVV10", "starting_structure": "a measured one from the Crystallography Open Database"}, "values": {"band_gap_eV": 4.58, "gap_type": "indirect", "valence_top_at": "zone-boundary point k = (0.5, 0.5, −0.5)", "conduction_bottom_at": "Γ", "least_direct_gap_eV": 4.68, "least_direct_gap_at": "zone-boundary point k = (1, 0, 0)", "band_gap_with_spin_orbit_eV": 4.58}, "ground_state": {"method": "r²SCAN+rVV10", "program": "dft", "energy_above_hull_meV_per_atom": 262, "band_gap_eV": 3.66, "magnetic_order": "none"}, "notes_on_the_results": {"notes": ["Spin–orbit coupling doesn't change the gap in r²SCAN on this structure, and so is taken not to change HSE06's."]}, "run_times": {"this_property": ["HSE06 single point with band energies (48 atoms, 15 k-points, bands at 6 k-points): 33 s on 16 vCPUs (AMD EPYC).", "r²SCAN single point, 2 runs (48 atoms): 6 s (30 k-points) and 15 s (120 k-points) on 16 vCPUs (AMD EPYC).", "r²SCAN single point with band energies, 2 runs (48 atoms, 30 k-points): 20 s (bands at 55 k-points) and 22 s (bands at 64 k-points) on 16 vCPUs (AMD EPYC).", "r²SCAN+SOC single point with band energies (48 atoms, 30 k-points, with a search for the band edges over many further k-points): 57 s on 16 vCPUs (AMD EPYC).", "Together these used 41 vCPU-minutes.", "Of these, the runs added for a study of the band edges with spin–orbit coupling (methods run: r²SCAN, r²SCAN+SOC) used 32 vCPU-minutes.", "A calculation may also rest on runs that weren't added for it."]}}